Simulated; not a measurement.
{"formula": "Al3Sn(BO3)4", "space_group": "R32", "property": "orbital make-up of the electronic states", "method": {"name": "r²SCAN, with Löwdin's projections of the states", "program": "our DFT code", "known_error": "In our tests on 61 crystals, our DFT code and VASP agreed within 0.05 eV on a centre and 1 point on a share nine times in ten, but another choice of orbitals often changes a share by 10 to 60% of itself, and typically moves a centre by 0.1 eV, or by 0.3 for an early metal's d and 0.7 for a metal's p."}, "notes": ["Our DFT code projects the states on free atoms' orbitals, made orthogonal by Löwdin's method, and our own script averages over energy, so counts and shares are approximate.", "A shell's centre is the mean energy of the middle 80% of its filled states, over all its element's atoms, and its marks are the means around their 10% and 90% points. Its count includes its share of the bonds, so a formally empty shell has one too.", "What a shell has below the lowest energy that is counted, as in the 2s bands of N, O and F, is left out, so its count can be short.", "Energies are from the valence-band top, and states are counted down to −12 eV, or −17 for Sn 5s. A shell may have gaps between its marks, so its centre is a mean and needn't be a level. Weight in a distant band can pull a mark far out, and the centre too.", "The shares of the highest filled and the lowest empty state are means over any states that are degenerate with them. Those within 0.3 eV can differ, since a flatter band nearby can outweigh that state.", "The rest of the states lies in shells that aren't named, such as most elements' outer s, or in no orbital, as between the atoms.", "These states are calculated without spin–orbit coupling, which would split Sn 5p.", "The remaining notes are on the crystal's structure and ground state.", "r²SCAN can choose the wrong magnetic order, or give one to a crystal that really has none."], "caution": "The crystal's structure or ground state is in some doubt; see the notes after the results.", "structure": {"cell": {"a": 9.305, "c": 7.185}, "sites": [["Al", "9d", 0.5569, 0, 0], ["Sn", "3a", 0, 0, 0], ["B", "3b", 0, 0, 0.5], ["B", "9e", 0.4446, 0, 0.5], ["O", "9e", 0.5918, 0, 0.5], ["O", "9e", 0.8515, 0, 0.5], ["O", "18f", 0.0335, 0.2185, 0.1867]], "relaxed_in": "r²SCAN", "starting_structure": "a calculated one from the Alexandria database"}, "values": {"filled_shells": {"Al 3p": {"electrons_per_atom": 0.7, "centre_eV": -6.64, "lower_mark_eV": -9.2, "upper_mark_eV": -3.8}, "Sn 5s": {"electrons_per_atom": 1.4, "centre_eV": -5.36, "lower_mark_eV": -9.2, "upper_mark_eV": -0.1}, "Sn 5p": {"electrons_per_atom": 0.9, "centre_eV": -5.83, "lower_mark_eV": -8.0, "upper_mark_eV": -3.7}, "B 2p": {"electrons_per_atom": 1.0, "centre_eV": -6.9, "lower_mark_eV": -8.8, "upper_mark_eV": -4.3}, "O 2p": {"electrons_per_atom": 5.0, "centre_eV": -5.15, "lower_mark_eV": -8.7, "upper_mark_eV": -2.7}}, "shares_within_0.3_eV_of_the_valence_band_top_percent": {"O 2p": 46, "Sn 5s": 45, "B 2p": 2, "Al 3p": 2, "the rest": 6}, "shares_within_0.3_eV_of_the_conduction_band_bottom_percent": {"Sn 5s": 47, "O 2p": 43, "B 2p": 2, "Al 3p": 2, "the rest": 6}, "shares_of_the_highest_filled_state_percent": {"O 2p": 48, "Sn 5s": 44, "B 2p": 2, "Al 3p": 1, "the rest": 5}, "shares_of_the_lowest_empty_state_percent": {"Sn 5s": 47, "O 2p": 43, "B 2p": 2, "Al 3p": 2, "the rest": 7}}, "ground_state": {"method": "r²SCAN", "program": "our DFT code", "energy_above_hull_meV_per_atom": 56, "magnetic_order": "antiferromagnetic"}, "notes_on_the_results": {"notes": ["The remaining notes are on the crystal's structure and ground state.", "In r²SCAN, a gap as narrow as this crystal's is often half the real one, or less.", "By the formula's charges, its Sn has a partly filled s shell, so in the real crystal those ions may split into two valences, and have no moments. In our tests the lowest forms of BaBiO₃, SrBiO₃ and BiO₂ had two Bi sites and no moments."]}, "run_times": {"this_property": ["Our DFT code, r²SCAN single point with density of states (80 atoms, 4×4×4 k-mesh, 8×8×8 k-mesh for the density of states, spin-polarised): 17 min on 16 vCPUs (AMD EPYC)."]}}